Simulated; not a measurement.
{"formula": "InAl3P4", "space_group": "P-43m", "property": "infrared spectrum", "method": {"name": "r²SCAN, from the harmonic vibrations at Γ and the Born charges", "program": "dft", "known_error": "In our tests of r²SCAN on 200 measured infrared and Raman lines of 41 crystals, half of the frequencies were within 1.6% and nine in ten within 7%, soft ones worst, but no intensity was compared with a measurement."}, "notes": ["By symmetry, the optical modes are A1 + E, seen in Raman spectra alone; 4T2, seen in both Raman and infrared spectra; and 2T1, seen in neither.", "The lines are at their harmonic, transverse frequencies. Stability away from Γ wasn't calculated. Intensities are areas, averaged over directions and for a mole of the formula as it's written. A relative one has the largest as 100, and is null where symmetry forbids the line. Only the main shares of the kinetic energy are given. A line with no motion named may still stretch bonds.", "The remaining notes are on the crystal's structure and ground state.", "The gap in r²SCAN is typically 20 to 30% too narrow, by our tests."], "structure": {"cell": {"a": 5.58}, "sites": [["In", "1a", 0, 0, 0], ["Al", "3c", 0, 0.5, 0.5], ["P", "4e", 0.261, 0.261, 0.261]], "relaxed_in": "r²SCAN", "starting_structure": "an ordered model of a disordered alloy, made by putting other elements into a structure from the Materials Project or the Crystallography Open Database and relaxing it with the learned potential PET-OMat"}, "values": {"infrared_active_lines": 4, "strongest_line_cm-1": 426, "its_intensity_km_per_mol": 3276, "total_intensity_km_per_mol": 3876, "highest_polar_longitudinal_frequency_cm-1": 474, "lines": [{"frequency_cm-1": 102, "symmetry": "T2", "relative_intensity": 0, "raman_active": true, "kinetic_energy": "In 44%, P 31%, Al 26%"}, {"frequency_cm-1": 157, "symmetry": "T1", "relative_intensity": null, "raman_active": false, "kinetic_energy": "Al 56%, P 44%"}, {"frequency_cm-1": 310, "symmetry": "T2", "relative_intensity": 12, "raman_active": true, "kinetic_energy": "P 63%, In 20%, Al 16%", "motion": "stretches In–P"}, {"frequency_cm-1": 351, "symmetry": "A1", "relative_intensity": null, "raman_active": true, "kinetic_energy": "P 100%", "motion": "stretches In–P"}, {"frequency_cm-1": 352, "symmetry": "E", "relative_intensity": null, "raman_active": true, "kinetic_energy": "P 100%"}, {"frequency_cm-1": 393, "symmetry": "T1", "relative_intensity": null, "raman_active": false, "kinetic_energy": "P 56%, Al 44%", "motion": "stretches Al–P"}, {"frequency_cm-1": 404, "symmetry": "T2", "relative_intensity": 6, "raman_active": true, "kinetic_energy": "Al 80%, P 20%", "motion": "stretches Al–P"}, {"frequency_cm-1": 426, "symmetry": "T2", "relative_intensity": 100, "raman_active": true, "kinetic_energy": "Al 53%, P 47%", "motion": "stretches Al–P"}]}, "ground_state": {"method": "r²SCAN", "program": "dft", "energy_above_hull_meV_per_atom": 12, "magnetic_order": "none"}, "notes_on_the_results": {"notes": ["The Born charges, as means over directions and each element's atoms, are 2.36 for In, 2.29 for Al and −2.31 for P. A flat surface's strongest phonon polariton, at which the permittivity is −1, lies at 469 cm⁻¹."]}, "run_times": {"this_property": ["r²SCAN DFPT Γ-point phonons, permittivity and Born charges with their ground state (8 atoms, 5×5×5 k-mesh, 5×5×5 k-mesh for the density and further k-points of its own for the field's response): 13 s on 16 vCPUs (AMD EPYC)."]}}